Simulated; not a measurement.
{"formula": "AlTi3N4", "space_group": "Pm-3m", "property": "lattice thermal conductivity", "of": {"temperature_K": 300}, "method": {"name": "harmonic phonons by finite displacements in r²SCAN", "program": "Our DFT code for the forces and phonopy 4.13 for the interpolation, with our own scripts for the force constants and sums", "known_error": "In our tests of r²SCAN, 11 of 136 crystals with a measured structure had an imaginary mode, and in 7 crystals whose lowest mode was at 20i to 73i cm⁻¹, VASP's lay within 9 cm⁻¹ of it."}, "notes": ["The electrons are smeared by 0.15 eV, which weakens any anomaly that comes from the Fermi surface.", "In a metal an imaginary mode can depend on the functional: in our test on a compound without moments, one of about 70i cm⁻¹ in r²SCAN was a real 75 in PBEsol.", "The k-points can move a metal's low modes far: in our tests a denser mesh raised one by half in one metal, and made a large imaginary one real in another."], "caution": "Some of these results are doubtful; see the notes after them.", "values": {"conductivity_W_per_m_K": null}, "structure": {"cell": {"a": 4.201}, "sites": [["Al", "1a", 0, 0, 0], ["Ti", "3c", 0, 0.5, 0.5], ["N", "1b", 0.5, 0.5, 0.5], ["N", "3d", 0.5, 0, 0]], "relaxed_in": "r²SCAN", "starting_structure": "an ordered model of a disordered alloy, made by putting other elements into a structure from the Materials Project or the Crystallography Open Database and relaxing it with the learned potential PET-OMat"}, "ground_state": {"method": "r²SCAN", "program": "our DFT code", "energy_above_hull_meV_per_atom": 169, "magnetic_order": "none"}, "notes_on_the_results": {"notes": ["No conductivity was calculated, since the Boltzmann equation needs every phonon to be real.", "The imaginary modes weren't calculated again with more k-points, although too few can make one where the bands are steep.", "There are imaginary modes at 1 of the 5 wavevectors that were calculated. The lowest calculated mode is 66i cm⁻¹ at R. It has 100% of its kinetic energy on Ti. Ti moves furthest. So the crystal, as calculated, would distort at 0 K, unless zero-point motion prevents it. Heat can make such a structure stable, which harmonic phonons can't show."]}, "run_times": {"this_property": ["Our DFT code, r²SCAN single point (8 atoms, 12×12×12 k-mesh): 9 s on 4 vCPUs (AMD EPYC).", "Our DFT code, r²SCAN single point, 13 runs: from 20 s (8 atoms, 12×12×12 k-mesh) to 89 s (32 atoms, 432 k-points) on 16 vCPUs (AMD EPYC), summing to 9.7 min.", "phonopy, phonon spectrum and thermal properties from given force constants (8 atoms): 1 s on 4 vCPUs (Intel Xeon).", "phonopy, phonon density of states from given force constants (8 atoms): 1 s on 4 vCPUs (Intel Xeon).", "Together these used 2.6 vCPU-hours."]}}